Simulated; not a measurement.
{"formula": "TiGeO4", "space_group": "I-4m2", "property": "relaxed structure and formation energy", "method": {"name": "r²SCAN", "program": "dft", "known_error": "On oxides and halides in our tests, it missed measured formation enthalpies by 0.07 eV per atom and volumes by 1% on average. Its competing phases and elements may have used any of our builds. Put on one zero, their energies agreed within 0.13 meV per atom in nine of ten, but about one magnetic run in fifty ended in another state."}, "notes": ["A learned potential took the relaxation's first steps, and DFT finished it. No distortion of lower symmetry was looked for, except any that an order of spins or orbitals brings, so the crystal may be unstable against one.", "The hull is built from a list of measured and predicted phases of these elements, in the same method. Most of those were relaxed by a learned potential and then loosely by DFT, which in a few left the potential's cell as it was.", "In our tests the cohesive energies of 22 transition metals missed by 0.4 eV per atom on average, and a compound carries its elements' errors in proportion.", "A label such as O1 counts that element's sites, in the structure's order.", "The formation energy is relative to ω-Ti (lower in r²SCAN than its usual form), diamond Ge and O₂ molecules.", "The gap in r²SCAN is typically 20 to 30% too narrow, by our tests."], "values": {"formation_energy_eV_per_atom": -2.515, "energy_above_hull_meV_per_atom": 57, "cohesive_energy_eV_per_atom": 5.84, "band_gap_eV": 2.83, "gap_is_direct": false, "least_direct_gap_eV": 3.06, "density_g_per_cm3": 4.65, "volume_Å3_per_atom": 10.98, "magnetic_order": "none", "dimensions_of_bonding": 3, "is_polar": false, "nearest_neighbours_Å": {"Ge–O": 1.89, "Ti–O": 1.92}, "neighbours": {"Ti": "6 O (4 at 1.92 and 2 at 2.01 Å)", "Ge": "6 O at 1.89 Å [GeO₆ octahedron, angles 78 to 102°]", "O1": "2 Ge at 1.89 Å and 1 Ti at 2.01 Å", "O2": "1 Ge at 1.89 Å and 2 Ti at 1.92 Å"}, "shortest_distances_of_other_pairs_Å": {"Ti–Ge": 3.03, "Ti–Ti": 3.7, "Ge–Ge": 3.7}, "lowest_mixture_of_other_formulas": [{"formula": "GeO2", "space_group": "P4_2/mnm", "share_of_atoms": 0.5, "formation_energy_eV_per_atom": -1.818, "structure_is_from": "the Materials Project"}, {"formula": "TiO2", "space_group": "I4_1/amd", "share_of_atoms": 0.5, "formation_energy_eV_per_atom": -3.326, "structure_is_from": "the Materials Project"}], "energy_above_that_mixture_meV_per_atom": 57}, "structure": {"cell": {"a": 3.702, "c": 9.611}, "sites": [["Ti", "2a", 0, 0, 0], ["Ge", "2c", 0, 0.5, 0.25], ["O", "4e", 0, 0, 0.2089], ["O", "4f", 0, 0.5, 0.0539]], "relaxed_in": "r²SCAN", "before_relaxation": {"source": "a calculated one from the Alexandria database", "space_group": "I-4m2", "cell": {"a": 3.741, "c": 9.783}, "sites": [["Ti", "2a", 0, 0, 0], ["Ge", "2c", 0, 0.5, 0.25], ["O", "4e", 0, 0, 0.2067], ["O", "4f", 0, 0.5, 0.0543]]}}, "notes_on_the_results": {"notes": ["Through its 6 O, Ti shares edges with 4 Ge, and corners with 4 Ti (Ti–O–Ti 149°). Through its 6 O, Ge shares edges with 4 Ti, and corners with 4 Ge (Ge–O–Ge 156°).", "The TiO₂ in the mixture lies 14 meV per atom below its usual form, which is in space group P4_2/mnm (COD 9001681).", "Another structure of this formula, one built by analogy with a form of HfGeO₄, in space group I4_1/a, lies 58 meV per atom above the crystal.", "The relaxed crystal is itself among the listed phases, one from Alexandria.", "No moments survive from a start with parallel spins.", "The band gap is indirect, from the zone-boundary point k = (0.5, 0.5, 0.5) to Γ. The least direct gap lies at the zone-boundary point k = (0, 0, 1). Here k is in the reciprocal axes of the conventional cell."]}, "run_times": {"relaxation_and_ground_state": ["The learned potential PET-MAD, first guess at the structure, which DFT may not use (6 atoms): 11 s on 4 vCPUs (AMD EPYC).", "r²SCAN single point, 2 runs (6 atoms): 7 s (147 k-points, spin-polarised) and 7 s (576 k-points) on 4 vCPUs (AMD EPYC).", "r²SCAN relaxation (6 atoms, 147 k-points, 6 steps): 9 s on 4 vCPUs (AMD EPYC).", "r²SCAN single point with band energies, 2 runs (6 atoms, 147 k-points): 5 s (bands at 16 k-points) and 8 s (bands at 99 k-points) on 4 vCPUs (AMD EPYC).", "Together these used 3.1 vCPU-minutes."]}}